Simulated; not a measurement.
{"formula": "Ba2CuOsO6", "space_group": "I4/mmm", "property": "magnetic ordering temperature, exchange couplings and magnons", "method": {"name": "r²SCAN linear response, with a classical Monte Carlo", "program": "The DFT code and UppASD 6.0.2"}, "notes": ["These values belong to the calculated collinear order, which may well not be the real one, and another order would have others.", "The spins are turned slightly, with all the electrons free to relax, and the energy is mapped on E = −Σ J e·e over pairs of unit vectors, so a positive J favours parallel spins.", "The response leaves out the U with which the crystal was relaxed.", "The Curie–Weiss temperature is much rougher than an ordering temperature, and can have the wrong sign where couplings compete.", "A coupling's neighbours are the number of such pairs that an atom of its first site has, on average.", "An element's sites are numbered as they come in the structure.", "The values leave out spin–orbit coupling.", "The remaining notes are on the crystal's structure and ground state.", "The magnetic orders were compared without spin–orbit coupling, which is strong on Os, and can change which is lowest.", "r²SCAN+U can choose the wrong magnetic order, or give one to a crystal that really has none."], "caution": "Some of these results are doubtful; see the notes after them.", "structure": {"cell": {"a": 5.57, "c": 8.584}, "sites": [["Ba", "4d", 0, 0.5, 0.25], ["Cu", "2a", 0, 0, 0], ["Os", "2b", 0, 0, 0.5], ["O", "4e", 0, 0, 0.2782], ["O", "8h", 0.2543, 0.2543, 0]], "relaxed_in": "r²SCAN+U (U = 3 eV on Cu)", "starting_structure": "a calculated one from the Materials Project"}, "values": {"curie_temperature_K": 179, "mean_field_temperature_K": 245, "curie_weiss_temperature_K": 242, "model_keeps_the_order": true, "magnon_bandwidth_meV": 124, "spin_wave_stiffness_meV_Å2": 193, "exchange_stiffness_pJ_per_m": 1.6, "mean_spins_with_what_they_induce_μB": {"Cu": 0.86, "Os": 1.82}, "chief_couplings": [{"pair": "Cu–Os", "distance_Å": 3.94, "neighbours": 4, "J_meV": 4.7}, {"pair": "Cu–Cu", "distance_Å": 5.57, "neighbours": 4, "J_meV": 1.4}, {"pair": "Cu–Cu", "distance_Å": 7.88, "neighbours": 4, "J_meV": 3.6}, {"pair": "Cu–Cu", "distance_Å": 11.14, "neighbours": 4, "J_meV": -2.4}, {"pair": "Os–Os", "distance_Å": 5.57, "neighbours": 4, "J_meV": 9.3}, {"pair": "Os–Os", "distance_Å": 5.83, "neighbours": 8, "J_meV": 2.1}, {"pair": "Os–Os", "distance_Å": 7.88, "neighbours": 4, "J_meV": 2.0}]}, "ground_state": {"method": "r²SCAN+U", "program": "dft", "energy_above_hull_meV_per_atom": 10, "magnetic_order": "ferromagnetic", "kind_of_order_is_decided_in_this_method": false}, "notes_on_the_results": {"notes": ["An oxide or a halide without a gap is often a false metal, whose couplings can be far from the real crystal's.", "In this calculation it is a metal. The moment on O2 (0.15 μB) counts as induced, and not as a spin. Induced moments are by Hirshfeld's partitioning.", "All of one atom's couplings add up to: Cu +28.1, Os +75.6 meV. The model fades them out between 12 and 24 Å, and each sum is of the faded ones, though the chief couplings are given whole.", "In the model this order is stable against every small turn, so no spiral, canting or other order lies lower.", "Pairs with the small moments of Cu carry 53% of the couplings. Such moments change their size as they turn, which the model leaves out, so the temperatures are rough.", "The magnons are from linear spin-wave theory without anisotropy. Their stiffness is the geometric mean of three principal values that run from 96 to 270 meV Å². The higher magnons would be broadened by the electrons' spin flips.", "The response is on a k-mesh of 729 points, with a smearing of 0.1 eV.", "A metal's distant couplings converge slowly. In our test on 142 metals of up to 16 atoms, by the force theorem, a k-mesh 1.5 times as fine, with the couplings faded out by 36 Å, changed the mean-field temperature by a median 1%. It changed those stiffnesses and magnon speeds that we would give as values by a median 3%, and one in ten by over 14%, and it reversed the order's stability against small turns in 9 of the metals.", "The remaining notes are on the crystal's structure and ground state.", "The crystal's relaxation began in space group I4/m with 10 atoms in the primitive cell, and ended within 0.03 Å of the higher symmetry of space group I4/mmm.", "The magnetic order is undecided, since the lowest states are too close to rank with confidence.", "The crystal comes out as a metal with its U, which suits insulators: a U favours moments, and an order of charges or orbitals that would open a gap can be missed."]}, "run_times": {"this_property": ["r²SCAN single point (10 atoms, 5×5×5 k-mesh, spin-polarised, light settings): 17 s on 4 vCPUs (AMD EPYC).", "r²SCAN single point with exchange couplings (10 atoms, 9×9×9 k-mesh, spin-polarised): 3.1 min on 8 vCPUs (Intel Xeon).", "UppASD, classical Heisenberg Monte Carlo temperature scan with the model's ground state and spin waves (2 spins and 882 couplings per cell, supercells of some thousands of spins): 4.8 min on 2 vCPUs (AMD EPYC).", "Together these used 36 vCPU-minutes."]}}